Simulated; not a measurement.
{"formula": "PbBi2MgO6", "space_group": "R3", "property": "spin–orbit splittings at the band edges", "method": {"name": "r²SCAN with spin–orbit coupling", "program": "dft", "known_error": "In our tests on 11 semiconductors with no atom heavier than tellurium, r²SCAN's split-off energies were typically 5% under the measured ones (in Carrier and Wei, arXiv:cond-mat/0403409), while its gaps are usually too narrow, and its spin splittings have had only one test against measurement (Sakano et al., arXiv:1205.3005)."}, "notes": ["The bands, and so the gap, were made self-consistent with spin–orbit coupling, with no atom moved.", "Coordinates of k are in the reciprocal axes of the conventional cell.", "The remaining notes are on the crystal's structure and ground state.", "The gap in r²SCAN is typically 20 to 30% too narrow, by our tests."], "structure": {"cell": {"a": 5.811, "c": 14.484}, "sites": [["Pb", "3a", 0, 0, 0], ["Bi", "3a", 0, 0, 0.2159], ["Bi", "3a", 0, 0, 0.7186], ["Mg", "3a", 0, 0, 0.5006], ["O", "9b", 0.0273, 0.6016, 0.7743], ["O", "9b", 0.0371, 0.4333, 0.2715]], "relaxed_in": "r²SCAN", "starting_structure": "a calculated one from the Alexandria database"}, "values": {"r²SCAN_gap_without_the_coupling_eV": 2.53, "r²SCAN_gap_with_the_coupling_eV": 2.5, "valence_top_at": "near k = (0.21, −0.17, 1.5)", "conduction_bottom_at": "near k = (0.15, 0.02, 0)", "valence_spin_splitting_meV": 11, "conduction_spin_splitting_meV": 54, "conduction_spin_splitting_coefficient_α_eV_Å": 0.13}, "ground_state": {"method": "r²SCAN", "program": "dft", "energy_above_hull_meV_per_atom": 32, "magnetic_order": "none"}, "notes_on_the_results": {"notes": ["Without the coupling, neither edge is a threefold level that lies clear of the other bands, so no split-off energy is given.", "Spins at the valence edge: the band's two branches lie 11 meV apart. The edge is a valley away from the k-points at which time reversal makes them meet, so it has no linear coefficient.", "Spins at the conduction edge: the band's two branches lie 54 meV apart. The edge lies 0.196 Å⁻¹ from Γ, where time reversal makes them meet, and 23 meV lower than the band there. Near Γ they part by 2αk, with a linear coefficient α of 0.13 eV Å across [0 0 1] and next to nothing along it. The spins mix Rashba's pattern with a radial one. Their component along any one axis makes up at most 50% of their squared length, with each direction of k weighted by its splitting squared. Rashba's pattern makes up 29% of the spins' squared length, with the same weights."]}, "run_times": {"this_property": ["r²SCAN+SOC single point with band energies (10 atoms, 4×4×4 k-mesh, with a search for the band edges over many further k-points): 8 s on 16 vCPUs (AMD EPYC)."]}}